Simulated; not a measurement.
{"formula": "Cs3Cu2I5", "space_group": "Pnma", "property": "the band gap in LAK, TASK, mTASK or HLE17, semilocal stand-ins for a hybrid", "method": {"name": "a meta-GGA made for gaps, starting from the crystal as relaxed in r²SCAN+rVV10", "program": "VASP 6.6.1", "settings": {"functional": "TASK"}, "run_in": "TASK", "in_general": "Each meta-GGA is self-consistent on the ground state's structure and magnetic order, without spin–orbit coupling. Against measured gaps, our mean signed errors for s–p semiconductors and for insulators over 4.5 eV were: TASK +0.1 and −0.5 eV, mTASK +0.4 and +0.5, LAK −0.2 and −2.4, HLE17 −0.3 and −1.7, and r²SCAN −0.6 and −2.5. All were low for oxides with empty d shells, and TASK averaged −0.7 in oxides and fluorides. VASP gives the levels, and our own scripts find the band edges. Any check in GPAW calls Libxc through a wrapper of our own for LAK and HLE17, and makes some of its PAW files afresh."}, "values": {"band_gap_in_TASK_in_eV": 4.03, "excess_of_the_least_direct_gap_over_the_band_gap_in_TASK_in_eV": 0}, "structure": {"cell": {"a": 10.089, "b": 11.576, "c": 14.145}, "sites": [["Cs", "4c", 0.0887, 0.25, 0.0505], ["Cs", "8d", 0.0521, 0.5107, 0.3224], ["Cu", "4c", 0.2118, 0.25, 0.4548], ["Cu", "4c", 0.2409, 0.25, 0.6268], ["I", "4c", 0.1593, 0.25, 0.7938], ["I", "4c", 0.2957, 0.25, 0.2841], ["I", "4c", 0.4615, 0.25, 0.0116], ["I", "8d", 0.1938, 0.5589, 0.0497]], "relaxed_in": "r²SCAN+rVV10", "starting_structure": "a measured one from the Crystallography Open Database"}, "notes_on_the_results": {"notes": ["Band gap in TASK, by VASP, on the structure that r²SCAN+rVV10 gave: 4.03 eV, direct, at Γ.", "Band gap in r²SCAN+rVV10 itself, by our DFT code in the ground state: 2.95 eV, direct, at Γ."]}, "run_times": {"this_calculation": ["VASP, TASK ground state and band-edge search (40 atoms, 8 k-points): 2.0 h on 16 vCPUs (Intel Xeon)."]}}